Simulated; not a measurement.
{"property": "hyperfine couplings of a paramagnetic defect, as ESR and ENDOR would see them", "host": "4H-SiC", "formula": "SiC", "defect": "vanadium (V, which isn't a vacancy) on a site of Si next to an interstitial F", "symbol": "V_Si–F_i", "charge": 1, "spin_S": "1/2", "lies_on": "the quasi-cubic site of Si", "method": "Every coupling is calculated by DFT, and not measured, in the plane-wave PAW program VASP 6.6.1 (a patched build), with the tensors as in Szász, Hornos, Marsman and Gali (Phys. Rev. B 88, 075202). Each is under its method's name: the screened hybrid HSE06; DD-PBE0, an unscreened hybrid with a share of 1/ε∞ = 0.151 of exact exchange (with ε∞ from r²SCAN in our DFT code); the meta-GGA r²SCAN; or the GGA PBEsol. With less exact exchange a trapped carrier tends to spread further. The cell has 160 sites, on r²SCAN's lattice from our DFT code, with the Γ point alone, a cutoff of 400 eV and the PAW files C, F, Si_GW and V_pv. The starting structure and the spin came from an earlier search over sites, shapes and spins, in r²SCAN and HSE06 in our DFT code. HSE06 relaxed it at that spin, aiming at forces under 0.05 eV/Å. Each method was then made self-consistent at that one structure and spin, from HSE06's orbitals. To show the one k-point's error, which is probably smaller in the hybrids, PBEsol was also run on a 2×2×2 Monkhorst–Pack mesh. The contact term includes VASP's perturbative term for the core's polarisation at C, F and V, which VASP finds with a GGA's potential in every method. It leaves out the frozen core's polarisation at Si. The calculation is scalar-relativistic, with no spin–orbit coupling, and so has no g shift and no orbital term. It has no vibrations either. Nuclear spins, moments and abundances are from EasySpin's table, after Stone (IAEA INDC(NDS)-0658 and 0650). For V the quadrupole moment is from Stone's later table (INDC(NDS)-0833).", "lab_check": "For transition-metal guests' own nuclei, the method missed its check against 28 measured couplings: HSE06's median error in a coupling's size was 39%, with 8 within 30%. DD-PBE0's was 39%, r²SCAN's 51% and PBEsol's 48%. Even the 16 d³ and d⁵ ions of V to Fe, which have little orbital moment, were all too small in size in HSE06, by 30 to 57%. The 5 d⁷ and d⁸ ions of Co, Ni and Cu, whose orbital term is left out, were all too large, by 15 to 216%. For nuclei other than transition-metal guests' own, the method passed its check against 73 measured couplings of 45 centres: HSE06's median error in a coupling's size was 7%, with 65 within 30%. DD-PBE0's was 7%, r²SCAN's 10% and PBEsol's 19%. HSE06's median error in 16 measured quadrupole couplings' sizes was 8%, and 58 of 71 centres had the point group of their source's model. Signs weren't checked, and many of the measured values were read from abstracts or from others' tables. Another 8 measured centres have no finished calculation.", "known_error": "In tests in HSE06 on a few centres, the largest coupling of the atom with the most spin changed by up to 7% in a cell twice as large (5 centres, in SiC, AlN, Si₃N₄ and HfO₂), by up to 3% with a higher cutoff and finer grids (9 centres), and by under 1% when relaxed further (10). In the first two of those tests, weaker couplings changed by up to 11% and 6%. All of those were at the Γ point. For five more centres in smaller cells of InGaZnO₄, In₂O₃ and ZnO, three of them at a mean-value point, the higher cutoff and finer grids changed none by over 4%. In narrower gaps the spin reaches further, and the errors are larger: for Se⁺ in Si, in PBEsol, 512 sites on a mesh changed the nearest Si's coupling by about 20%, and a weaker one by over a factor of two. Each PAW file was tested on a few small radicals or free ions, against all-electron X2C in PySCF in the same functional, with the coupling's operator by our own code. Each isotope below has VASP's error in a for the worst test with s-like spin, and for the worst with pure p or d spin, whose a comes from polarisation alone, where there was such a test. Those errors are percentages of the all-electron HSE06 value, and a positive one lies on the side away from zero. With p or d spin, much of r²SCAN's and PBEsol's difference from HSE06 in a is this error in the core's treatment, so b and the atoms' spins compare the functionals more fairly. The field gradients weren't tested in that way. Quadrupole couplings of B, Zn, Ga, Ge and In may be somewhat off. Searching 61 defects again, with three times the random moves, found a lower state at 7 of their 183 stable charges (4%).", "definitions": "Couplings are for H = S·A·I, with the state's whole spin S, and include the sign of the isotope's magnetic moment. The isotropic part a is the contact term. The axial part b is half of the dipolar principal value of largest size, so an axial tensor has a + 2b along its axis and a − b across it. At g = 2, 28.0 MHz splits a line by 1 mT. Vzz is the electric field gradient's principal value of largest size, and η is |Vxx − Vyy|/|Vzz|. In the methods other than HSE06, b and Vzz are from the principal values whose axes lie nearest to HSE06's. An atom's spin is the net spin, in electrons, of all the space that is nearer to it than to any other atom, so a vacancy's is shared among its neighbours. The parts by angular momentum are those within its PAW sphere, which misses much of a diffuse orbital and can take in some of a neighbour's. Places are in Å from the defect's middle. They and the axes are in the Cartesian frame of the primitive cell below. A small v is a vacancy.", "notes": ["Spin lies in the d shell of V. Except in high-spin d⁵ and octahedral d³, the missing orbital term can change its couplings by up to a factor of three, or even their sign."], "structure_in_HSE06": {"in_words": "One F lies 0.93 Å from a 4-fold site of Si, with 1 C at 1.44 Å and 1 V at 1.85 Å. One V lies 0.94 Å from a 4-fold site of Si, with 1 F at 1.85 Å, 4 C at 1.91 to 2.14 Å and 3 Si at 2.52 to 2.57 Å. Those two atoms are 1.85 Å apart.", "atoms_as_element_x_y_z_spin": ["F 0.03 -0.14 0.92 0.02", "V -0.03 0.14 -0.92 0.96", "C 0.00 0.11 2.33 0.00", "C -1.68 1.08 -0.71 -0.04", "C 1.68 1.08 -0.72 -0.01", "C 0.00 -1.85 -0.77 0.00", "C 0.00 0.10 -3.05 0.03", "Si 1.60 -0.81 2.68 0.00", "Si -1.60 -0.81 2.67 0.00", "Si -1.66 1.07 -2.60 0.00", "Si 1.66 1.07 -2.58 0.01", "Si 0.00 -1.81 -2.59 0.01"]}, "spin_on_all_atoms_by_element": {"HSE06": {"C": -0.01, "F": 0.02, "Si": 0.04, "V": 0.96}, "DD-PBE0": {"C": 0.03, "F": 0.02, "Si": 0.05, "V": 0.91}, "r²SCAN": {"C": 0.02, "F": 0.02, "Si": 0.06, "V": 0.9}, "PBEsol": {"C": 0.09, "F": 0.02, "Si": 0.09, "V": 0.8}, "PBEsol on the mesh": {"C": 0.1, "F": 0.02, "Si": 0.09, "V": 0.8}}, "isotopes": {"⁵¹V": {"I": "7/2", "γ/2π_MHz/T": 11.213, "Q_barn": -0.052, "natural_abundance_percent": 99.75, "tests_on_radicals": {"with pure d spin": {"all_electron_a_in_HSE06_MHz": -278, "VASP's_error_percent": {"HSE06": 1, "PBEsol": 5}}}}, "¹⁹F": {"I": "1/2", "γ/2π_MHz/T": 40.078, "natural_abundance_percent": 100.0, "tests_on_radicals": {"with s-like spin": {"all_electron_a_in_HSE06_MHz": 999, "VASP's_error_percent": {"HSE06": -1, "r²SCAN": 7, "PBEsol": 0}}, "with pure p spin": {"all_electron_a_in_HSE06_MHz": 153, "VASP's_error_percent": {"HSE06": 32, "r²SCAN": 205, "PBEsol": 59}}, "VASP's_error_in_b_in_HSE06_percent": 1}}, "¹³C": {"I": "1/2", "γ/2π_MHz/T": 10.708, "natural_abundance_percent": 1.07, "tests_on_radicals": {"with s-like spin": {"all_electron_a_in_HSE06_MHz": 288, "VASP's_error_percent": {"HSE06": 1, "r²SCAN": 9, "PBEsol": 5}}, "with pure p spin": {"all_electron_a_in_HSE06_MHz": 83.2, "VASP's_error_percent": {"HSE06": 5, "r²SCAN": 40, "PBEsol": 19}}, "VASP's_error_in_b_in_HSE06_percent": 3}}, "²⁹Si": {"I": "1/2", "γ/2π_MHz/T": -8.465, "natural_abundance_percent": 4.6832, "tests_on_radicals": {"with s-like spin": {"all_electron_a_in_HSE06_MHz": -416, "VASP's_error_percent": {"HSE06": 1, "r²SCAN": -5, "PBEsol": 2}}, "with pure p spin": {"all_electron_a_in_HSE06_MHz": -145, "VASP's_error_percent": {"HSE06": 3, "r²SCAN": -15, "PBEsol": 8}}, "VASP's_error_in_b_in_HSE06_percent": -1}}}, "about_the_shells": "No symmetry was imposed on the runs. The approximate point group has those of the crystal's operations that keep the nearby atoms within 0.07 Å (0.2 Å in a flexible network, if its bonds match), and the main spins and their couplings within 15%, in HSE06 or on a mesh if one was run. Spins and tensors are averaged over it, since the supercell and its k-point often have less symmetry than the defect. Where they split like nuclei by more than that, the group found is too low. A shell is the nuclei of one element that lie about as far from the defect's middle and whose principal values match within about 5% of the largest, by symmetry or by chance. Its values are their mean, and its place, neighbours and axis are those of one of them. Only the defect's own atoms, those with the most spin and the most strongly coupled are given, and none that lies nearly as close to the defect's image in the next cell. The values are for one frozen structure, whose spin can be gathered on fewer atoms than ESR finds. A real centre that hops or tunnels between like distortions shows their average, and one on another of the host's sites may differ.", "approximate_point_group": "C1", "shells": [{"nucleus": "⁵¹V", "count": 1, "role": "the defect's own and the one with the most spin in HSE06", "place_Å": "-0.03 0.14 -0.92", "neighbours": "1 F at 1.85 Å, 4 C at 1.91 to 2.14 Å and 3 Si at 2.52 to 2.57 Å", "spin_on_each_atom": {"HSE06": 0.96, "DD-PBE0": 0.907, "r²SCAN": 0.903, "PBEsol": 0.8, "PBEsol on the mesh": 0.799}, "spin_in_its_sphere_in_HSE06": {"s": 0.007, "p": 0.001, "d": 0.948}, "isotropic_a_MHz": {"HSE06": -107, "DD-PBE0": -99.7, "PBEsol": -89.2, "PBEsol on the mesh": -89.7}, "core's_part_of_a_in_HSE06_MHz": -237, "axial_b_MHz": {"HSE06": -88.9, "DD-PBE0": -84.8, "r²SCAN": -77.4, "PBEsol": -73.9, "PBEsol on the mesh": -74.1}, "principal_values_in_HSE06_MHz": [-285, -55.7, 20.2], "axis_of_b_in_HSE06": "0.96 -0.27 0.11", "quadrupole_coupling_eQVzz/h_MHz": {"HSE06": -6.25, "DD-PBE0": -5.56, "r²SCAN": -4.99, "PBEsol": -4.03, "PBEsol on the mesh": -4.18}, "η_in_HSE06": 0.96}, {"nucleus": "¹⁹F", "count": 1, "role": "the defect's own", "place_Å": "0.03 -0.14 0.92", "from_the_nearest_atom_with_the_most_spin_Å": 1.85, "neighbours": "1 C at 1.44 Å and 1 V at 1.85 Å", "spin_on_each_atom": {"HSE06": 0.017, "DD-PBE0": 0.018, "r²SCAN": 0.018, "PBEsol": 0.02, "PBEsol on the mesh": 0.02}, "spin_in_its_sphere_in_HSE06": {"p": 0.001}, "isotropic_a_MHz": {"HSE06": 3.03, "DD-PBE0": 12.4, "r²SCAN": 38.9, "PBEsol": 29.5, "PBEsol on the mesh": 24.4}, "core's_part_of_a_in_HSE06_MHz": -3.25, "axial_b_MHz": {"HSE06": 12.9, "DD-PBE0": 12.8, "r²SCAN": 11.2, "PBEsol": 11.9, "PBEsol on the mesh": 12.0}, "principal_values_in_HSE06_MHz": [28.7, -20.5, 0.85]}, {"nucleus": "¹³C", "count": 1, "place_Å": "-1.68 1.08 -0.71", "from_the_nearest_atom_with_the_most_spin_Å": 1.91, "neighbours": "3 Si at 1.87 to 1.88 Å and 1 V at 1.91 Å", "spin_on_each_atom": {"HSE06": -0.044, "DD-PBE0": -0.034, "r²SCAN": -0.039, "PBEsol": -0.019, "PBEsol on the mesh": -0.02}, "spin_in_its_sphere_in_HSE06": {"s": -0.003, "p": -0.031}, "isotropic_a_MHz": {"HSE06": -17.2, "DD-PBE0": -13.9, "r²SCAN": -16.9, "PBEsol": -10.3, "PBEsol on the mesh": -10.6}, "core's_part_of_a_in_HSE06_MHz": 6.12, "axial_b_MHz": {"HSE06": -2.18, "DD-PBE0": -1.55, "r²SCAN": -1.78, "PBEsol": -0.87, "PBEsol on the mesh": -0.9}, "principal_values_in_HSE06_MHz": [-21.5, -15.5, -14.5], "axis_of_b_in_HSE06": "0.66 -0.55 0.51"}, {"nucleus": "²⁹Si", "count": 1, "place_Å": "0.00 -1.81 -2.59", "from_the_nearest_atom_with_the_most_spin_Å": 2.57, "neighbours": "4 C at 1.82 to 1.97 Å and 1 V at 2.57 Å", "spin_on_each_atom": {"HSE06": 0.012, "DD-PBE0": 0.015, "r²SCAN": 0.016, "PBEsol": 0.024, "PBEsol on the mesh": 0.023}, "spin_in_its_sphere_in_HSE06": {"s": 0.002, "p": -0.004, "d": 0.008}, "isotropic_a_MHz": {"HSE06": -17.3, "DD-PBE0": -18.2, "r²SCAN": -14.6, "PBEsol": -22.7, "PBEsol on the mesh": -19.9}, "axial_b_MHz": {"HSE06": -0.53, "DD-PBE0": -0.55, "r²SCAN": -0.84, "PBEsol": -0.47, "PBEsol on the mesh": -0.45}, "principal_values_in_HSE06_MHz": [-18.3, -17.0, -16.5], "axis_of_b_in_HSE06": "-0.01 0.74 -0.67"}, {"nucleus": "¹³C", "count": 1, "place_Å": "1.68 1.08 -0.72", "from_the_nearest_atom_with_the_most_spin_Å": 1.96, "neighbours": "3 Si at 1.85 to 1.87 Å and 1 V at 1.96 Å", "spin_on_each_atom": {"HSE06": -0.012, "DD-PBE0": -0.005, "r²SCAN": -0.008, "PBEsol": 0.003, "PBEsol on the mesh": 0.006}, "spin_in_its_sphere_in_HSE06": {"s": -0.002, "p": -0.014}, "isotropic_a_MHz": {"HSE06": -14.3, "DD-PBE0": -11.7, "r²SCAN": -11.8, "PBEsol": -8.42, "PBEsol on the mesh": -8.56}, "core's_part_of_a_in_HSE06_MHz": 2.45, "axial_b_MHz": {"HSE06": 2.21, "DD-PBE0": 2.0, "r²SCAN": 2.04, "PBEsol": 1.69, "PBEsol on the mesh": 1.89}, "principal_values_in_HSE06_MHz": [-17.6, -15.4, -9.85], "axis_of_b_in_HSE06": "-0.05 0.14 0.99"}, {"nucleus": "¹³C", "count": 1, "place_Å": "0.00 -1.85 -0.77", "from_the_nearest_atom_with_the_most_spin_Å": 1.99, "neighbours": "3 Si at 1.82 to 1.87 Å and 1 V at 1.99 Å", "spin_on_each_atom": {"HSE06": -0.001, "DD-PBE0": 0.008, "r²SCAN": 0.011, "PBEsol": 0.02, "PBEsol on the mesh": 0.021}, "spin_in_its_sphere_in_HSE06": {"s": -0.002, "p": -0.008}, "isotropic_a_MHz": {"HSE06": -12.6, "DD-PBE0": -9.91, "r²SCAN": -7.02, "PBEsol": -6.04, "PBEsol on the mesh": -5.26}, "core's_part_of_a_in_HSE06_MHz": 1.32, "axial_b_MHz": {"HSE06": 2.94, "DD-PBE0": 2.9, "r²SCAN": 2.87, "PBEsol": 3.19, "PBEsol on the mesh": 3.21}, "principal_values_in_HSE06_MHz": [-15.9, -15.1, -6.68], "axis_of_b_in_HSE06": "-0.02 0.04 1.00"}, {"nucleus": "¹³C", "count": 1, "place_Å": "0.00 0.10 -3.05", "from_the_nearest_atom_with_the_most_spin_Å": 2.14, "neighbours": "4 Si at 1.96 to 1.98 Å and 1 V at 2.14 Å", "spin_on_each_atom": {"HSE06": 0.033, "DD-PBE0": 0.037, "r²SCAN": 0.039, "PBEsol": 0.045, "PBEsol on the mesh": 0.045}, "spin_in_its_sphere_in_HSE06": {"p": 0.012}, "isotropic_a_MHz": {"HSE06": -5.52, "DD-PBE0": -5.64, "r²SCAN": -1.42, "PBEsol": -6.23, "PBEsol on the mesh": -6.34}, "core's_part_of_a_in_HSE06_MHz": -3.04, "axial_b_MHz": {"HSE06": 3.84, "DD-PBE0": 4.01, "r²SCAN": 4.12, "PBEsol": 4.24, "PBEsol on the mesh": 4.14}, "principal_values_in_HSE06_MHz": [-12.2, -6.51, 2.16], "axis_of_b_in_HSE06": "0.25 0.97 -0.08"}, {"nucleus": "²⁹Si", "count": 1, "place_Å": "1.54 2.79 0.01", "from_the_nearest_atom_with_the_most_spin_Å": 3.22, "neighbours": "4 C at 1.87 to 1.89 Å", "spin_on_each_atom": {"HSE06": 0.002, "DD-PBE0": 0.002, "r²SCAN": 0.003, "PBEsol": 0.003, "PBEsol on the mesh": 0.003}, "spin_in_its_sphere_in_HSE06": {"s": 0.001, "p": 0.001}, "isotropic_a_MHz": {"HSE06": -9.76, "DD-PBE0": -9.03, "r²SCAN": -9.7, "PBEsol": -7.72, "PBEsol on the mesh": -6.76}, "axial_b_MHz": {"HSE06": -0.58, "DD-PBE0": -0.51, "r²SCAN": -0.48, "PBEsol": -0.37, "PBEsol on the mesh": -0.38}, "principal_values_in_HSE06_MHz": [-10.9, -9.4, -8.95], "axis_of_b_in_HSE06": "0.20 0.97 0.13"}], "agreement_between_methods": {"about": "Each is against HSE06. The overlap is 1 − Σ|s − s′|/Σ(|s| + |s′|) over all atoms, and is 1 where their spins are the same. The counts and the mean are over the shells above that have a principal value of 5 MHz or more in HSE06, and the mean is of the changes' sizes, in the principal value whose axis lies nearest to that of HSE06's largest.", "DD-PBE0": {"overlap_of_the_atoms'_spins": 0.95, "shells_with_the_same_sign_of_a": "8 of 8", "same_strongest_shell": true, "mean_change_in_the_largest_principal_value_percent": 14}, "r²SCAN": {"overlap_of_the_atoms'_spins": 0.95, "shells_with_the_same_sign_of_a": "8 of 8", "same_strongest_shell": true, "mean_change_in_the_largest_principal_value_percent": 31}, "PBEsol": {"overlap_of_the_atoms'_spins": 0.86, "shells_with_the_same_sign_of_a": "8 of 8", "same_strongest_shell": true, "mean_change_in_the_largest_principal_value_percent": 36}}, "host_crystal": {"space_group": "P6_3mc", "primitive_cell_Å": ["3.0779 0.0000 0.0000", "-1.5390 2.6655 0.0000", "0.0000 0.0000 10.0772"], "supercell_matrix": [[0, 4, 0], [2, -1, -1], [-5, -2, 0]], "nearest_image_Å": 12.3}, "run_times": ["a rough start in PBEsol or PBEsol+U, an HSE06 relaxation, and the couplings in HSE06 and then in the three other methods, and in PBEsol on a mesh, in VASP (161 atoms): 4,514 s on 16 vCPUs (Intel Xeon)."]}